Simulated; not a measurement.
{"formula": "Cu2ZnHfS4", "space_group": "I-42m", "property": "lattice thermal conductivity", "of": {"temperature_K": 600}, "method": {"name": "the phonons' Boltzmann equation with three-phonon, four-phonon and isotope scattering, and wave-like tunnelling between branches, on forces from r²SCAN", "program": "The DFT code, phono3py 4.13 and FourPhonon 1.3, with our own scripts for the force constants", "known_error": "In our tests near 300 K, some in PBEsol, crystals that were too anharmonic for this method or had imaginary modes came out at 0.3 to 4 times the measured value."}, "notes": ["The crystal is taken as perfectly ordered, and any mixing of its elements on one kind of site, as in a solid solution, would usually lower the conductivity, and greatly if their masses differ widely.", "Wavevectors q are in the reciprocal axes of the conventional cell.", "The values leave out spin–orbit coupling.", "The remaining notes are on the crystal's structure and ground state.", "r²SCAN puts Cu's and Ag's filled d levels too high, so such a compound's gap is typically 0.6 to 1.1 eV too narrow, and can close."], "caution": "Some of these results are doubtful; see the notes after them.", "structure": {"cell": {"a": 5.451, "c": 10.617}, "sites": [["Cu", "4d", 0, 0.5, 0.25], ["Zn", "2a", 0, 0, 0], ["Hf", "2b", 0, 0, 0.5], ["S", "8i", 0.2445, 0.2445, 0.1306]], "relaxed_in": "r²SCAN", "starting_structure": "a calculated one from the Alexandria database"}, "values": {"conductivity_W_per_m_K": null}, "ground_state": {"method": "r²SCAN", "program": "dft", "energy_above_hull_meV_per_atom": 69, "magnetic_order": "none"}, "notes_on_the_results": {"notes": ["The conductivity isn't settled, since in displacements as large as thermal motion's at 600 K the cubic forces are 30.1% of the harmonic ones, and we trust force constants of the lattice at rest only up to 30%. Its phonons' widths are on average 5.3% of their frequencies. The fitted force constants give no imaginary phonon.", "The solution itself came to 1.65 W/(m K), as a mean over directions. That and the figures below may be far off, and count as no values. In our tests, crystals that were too anharmonic mostly came out at 0.4 to 0.9 times their measured conductivities, but CuI at 4 times. The force constants were fitted to the forces in 140 randomly displaced supercells, with Born charges found by perturbation theory with r²SCAN.", "By direction, the solution came to 1.69 W/(m K) in the plane of a and b, and 1.56 along c.", "The heat capacity is 2.05 MJ/(m³ K). In displacements as large as classical thermal motion's, the cubic forces are 30% of the harmonic ones. The strongest bonds set that figure, which says little of a loosely held atom. Over all the modes, most of which carry little heat, the phonons' widths are on average 5.3% of their frequencies, and would be 2.5% without four-phonon scattering. Four-phonon collisions make 35% of the scattering of those that carry the heat.", "Half of the heat is carried by phonons below 37 cm⁻¹, and nine tenths below 72, in a spectrum that reaches 379 and whose widest gap runs from 157 to 243. Half is carried by free paths of over 23 nm, in modes that hold 0.70% of the heat capacity. Half is carried by phonons that are faster than 1.9 km/s, and half by those that live longer than 11 ps. These medians follow whichever modes still carry the heat, so more scattering can raise them.", "By frequency, in steps of 20 cm⁻¹ from zero, the shares of the heat are 14, 44, 27, 8, 2 and 2%, with 3% above 120. By branch, counted from the lowest at each wavevector, the first 6 carry 25, 33, 28, 1, 2 and 3%, and the other 18 together 8%.", "These are the 8 modes with the largest shares of the heat on this mesh of 1,210 wavevectors, each with its number of equivalent wavevectors, its frequency, speed and lifetime, and their joint share: branch 3 at q = (1/11, 0, 0), ×4, 24 cm⁻¹, 4.3 km/s, 29 ps, 5.5%; branch 3 at q = (1/11, 0, 1/5), ×8, 37 cm⁻¹, 4.2 km/s, 16 ps, 5.3%; branch 3 at q = (1/11, 1/11, 1/5), ×8, 47 cm⁻¹, 4.3 km/s, 12 ps, 3.9%; branch 2 at q = (1/11, 0, 0), ×4, 13 cm⁻¹, 2.3 km/s, 70 ps, 3.7%; branch 3 at q = (0, 0, 1/5), ×2, 28 cm⁻¹, 4.3 km/s, 32 ps, 3.6%; branch 3 at q = (1/11, 1/11, 0), ×4, 37 cm⁻¹, 4.5 km/s, 20 ps, 3.6%; branch 1 at q = (1/11, 0, 1/5), ×8, 15 cm⁻¹, 1.7 km/s, 48 ps, 2.7%; branch 2 at q = (1/11, 1/11, 1/5), ×8, 19 cm⁻¹, 1.8 km/s, 43 ps, 2.4%. The modes nearest Γ also stand for the longer waves that the mesh misses, so their shares, and those of the lowest frequencies, depend on the mesh. The four-phonon rates are sampled at random, so the lifetime and share of a mode that is scattered mostly that way can be far off.", "It would be 57% higher without four-phonon scattering, the same with one isotope of each element, and the same by relaxation times. Tunnelling between modes gives 11% of it, or 0.18 W/(m K), which is left out of the shares of the heat above. Our own correction for the longest sound waves, which phono3py's mesh samples poorly, gives 12% of the conductivity. In grains of 100 nm, whose walls scatter every phonon, it is 1.25 W/(m K), or 76% as much. That includes 0.18 W/(m K) of tunnelling, which was calculated again with the walls' scattering added to the modes' widths. Of the heat in those grains, tunnelling aside, half is carried below 41 cm⁻¹ and nine tenths below 79, and the lowest three branches carry 81%. With tunnelling, the conductivity within such a grain is 1.29 W/(m K) along a, 1.29 along b and 1.16 along c. Tunnelling isn't calculated again for the mean values without four-phonon scattering and with one isotope of each element, but is held at 0.18 W/(m K).", "By the fitted force constants, the lowest optical mode at Γ is 67 cm⁻¹, moving the atoms mostly perpendicular to c, with 50% of its kinetic energy on Cu, 29% on Hf and 17% on S; and the lowest mode of the waves that double the cell, at q = (1/2, 1/2, 0), is 44 cm⁻¹, with 36% of its kinetic energy on Cu, 32% on Zn, 22% on S and 10% on Hf. A mode can be low because its atoms are heavy, so these shares needn't show which atom is held most loosely.", "At 600 K its phonons are strongly damped. Heat then also shifts their frequencies, which is left out, and can change the value by a third or more.", "A separate calculation of its harmonic spectrum, by frozen waves, found no imaginary mode at its own wavevectors."]}, "run_times": {"this_property": ["Drawing of randomly displaced supercells: 2 s on 4 vCPUs (Intel Xeon).", "r²SCAN single point, 70 runs: from 5 s (40 atoms, 9 k-points) to 31 s (40 atoms, 24 k-points) on 16 vCPUs, summing to 11 min.", "r²SCAN single point, 74 runs: from 8 s (24 atoms, 12 k-points) to 37 s (40 atoms, 2×2×2 k-mesh) on 4 vCPUs, summing to 28 min.", "r²SCAN DFPT permittivity and Born charges with their ground state (8 atoms, 147 k-points, further k-points of its own for the field's response): 16 s on 16 vCPUs (Intel Xeon).", "phono3py and FourPhonon, phonon Boltzmann transport with three-phonon scattering and randomly sampled four-phonon processes, after a fit of force constants to given forces (8 atoms, 1,210 three-phonon q-points): 2.6 min on 16 vCPUs (AMD EPYC).", "Together these used 5.6 vCPU-hours."]}}